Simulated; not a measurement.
{"series": "Hyperfine couplings: single H atoms in oxygen vacancies in amorphous In–Ga–Zn oxides with Ga:Zn = 1:1", "what_changes": "In's share of the cations, and the rate of cooling where the members' names differ in it", "about": "These values are gathered from the members' own records, and the series may have further members that aren't given here. A pair of members is compared in the methods that have both. The methods disagree on it if two put it in opposite orders, each by more than any stated margin, and it's otherwise too close to tell if one is within that margin. Signs are counted likewise. A percentage is null where the mean size is within the margin. Agreement between methods doesn't show that they're right.", "quantities": [{"quantity": "the mean over a film of the standard deviation of the whole ESR pattern at charge 0 (with one electron trapped on metals), in mT", "methods_and_checks": ["Plane-wave PAW DFT in VASP 6.6.1, with the potentials In_d, Ga_d_GW, Zn, O and H, at 450 eV, in a periodic amorphous cell of about 72 metal atoms, made self-consistent at the one k-point (¼, ¼, ¼). Each run begins with a rough one in PBEsol, which in a charged cell gives a BRMIX warning, as it starts from neutral atoms. Every run is a single point at a structure that r²SCAN relaxed in our DFT code, in a cell that a learned potential had quenched. A defect's structure is a minimum from a search about one site. It needn't be the lowest there, nor its charge the stable one. The cell has one defect for about 100 O, and a uniform background cancels any charge. Its O are matched to the perfect film's by the least movement, which also names any vacant site, and a distance from the defect is from the nearest of that site and its H. r²SCAN and LAK are meta-GGAs, and HSE06 is a screened hybrid. A hyperfine coupling, as ESR or ENDOR sees it, is between the cell's one unpaired electron and a nucleus, with the atoms at rest, scalar relativity and no spin–orbit coupling. It has an isotropic (Fermi contact) part and a dipolar one, and its principal values include both. The core's polarisation is included for O, and left out for the metals. The nuclear g-factors are 5.586 for ¹H, −0.758 for ¹⁷O, 1.231 for ¹¹⁵In, 1.344 for ⁶⁹Ga and 0.350 for ⁶⁷Zn, from PySCF's table. An atom's spin is that within its own sphere, so the atoms' spins add up to less than one, and H's small sphere holds only about 37% of a neutral H atom's. The spread is the share of the atoms over which the spin lies, by the participation ratio of their spins' sizes. The pattern's standard deviation is that in field of all the ESR lines together, resolved splittings included, from the couplings of all the cell's In, Ga and H, taken as those isotopes, over all directions, at a g of 2 and in a much greater field. It isn't one line's width, and where one nucleus gives most of it, ESR may see separate lines. In, Ga and Zn count as bonded to O within 2.65, 2.35 and 2.5 Å, and to H within 2.45, 2.2 and 2.25, and H to O within 1.3. Such a form is almost never the stable one, and many sites have none. Of about 2,100, 99% lay over the mean of the two neighbouring charges in HSE06, and a neutral H atom by 1.7 to 3.2 eV. In eight small radicals in r²SCAN, each element's largest principal values were on average within 3% of those of PySCF with all electrons. In another, whose spin lies in a p orbital of O, r²SCAN's isotropic part there was 50% too large, and HSE06's 4%. At a Zn with spin in its d shell, the core's term that is left out can exceed the isotropic coupling. In six defects' cells in r²SCAN, four k-points moved the largest isotropic coupling by at most 3%, though in three the gap closed, so a larger cell, which wasn't tried, might not hold the electron so. LAK's and HSE06's values are at r²SCAN's structure, and would differ at their own. No second code has repeated a film. Against the largest principal values at ten nuclei, of interstitial Zn in ZnSe, H in CaF₂, muonium in MgO and the radicals ZnH, GaO and InO, HSE06's median miss was 5%, with eight within 30%, which passes our bars of 15% and three quarters. r²SCAN's was 5%, and LAK's 6%. But the only Ga and In among them, in GaO and InO, were 46 and 68% too small in HSE06, 30 and 44% in r²SCAN, and 10 and 12% in LAK. We found no measured coupling of a vacancy, or in a film. Sites with no such form, which can be most of them, give no value. Two sites that lead to one form count once, and a quantity is over those that have it in all its methods. The methods share their atoms, so they can agree on a difference that is only the sample's scatter."], "members": [{"member": "In:Ga:Zn = 0:1:1, cooled at 10 K/ps", "note": "Over 33 values, with a standard error of about 8.9. In 13, the form lies over another that a wider search found at its site. In 11, the form is shallow in r²SCAN, and may ionise in a larger cell. In 1, the form relaxes to another structure in HSE06.", "r²SCAN": 71.1, "LAK": 74.6, "HSE06": 74.4}, {"member": "In:Ga:Zn = 1:1:1, cooled at 10 K/ps", "note": "Over 34 values, with a standard error of about 41.7. In 13, the form lies over another that a wider search found at its site. In 4, the form relaxes to another structure in HSE06. In 24, the form is shallow in r²SCAN, and may ionise in a larger cell. In 5, the form is a separate and much higher structure. In 1, the form relaxes to another structure in HSE06, and ionises.", "r²SCAN": 314.1, "LAK": 324.6, "HSE06": 339.9}, {"member": "In:Ga:Zn = 2:1:1, cooled at 10 K/ps", "note": "Over 12 values, with a standard error of about 62.7. In 4, the form lies over another that a wider search found at its site. In 6, the form is shallow in r²SCAN, and may ionise in a larger cell. In 1, the form is a separate and much higher structure. In 1, the form relaxes to another structure in HSE06, and ionises.", "r²SCAN": 265.5, "LAK": 272.0, "HSE06": 279.8}, {"member": "In:Ga:Zn = 3:1:1, cooled at 10 K/ps", "note": "Over 12 values, with a standard error of about 44.1. In 10, the form is shallow in r²SCAN, and may ionise in a larger cell. In 3, the form lies over another that a wider search found at its site. In 4, the form is a separate and much higher structure. In 1, the form relaxes to another structure in HSE06.", "r²SCAN": 303.5, "LAK": 317.6, "HSE06": 326.4}, {"member": "In:Ga:Zn = 4:1:1, cooled at 10 K/ps", "note": "Over 10 values, with a standard error of about 42.5. In 3, the form relaxes to another structure in HSE06. In 6, the form is shallow in r²SCAN, and may ionise in a larger cell. In 3, the form lies over another that a wider search found at its site. In 1, the form relaxes to another structure in HSE06, and ionises. In 2, the form is a separate and much higher structure.", "r²SCAN": 214.7, "LAK": 218.5, "HSE06": 230.8}, {"member": "In:Ga:Zn = 10:1:1, cooled at 30 K/ps", "note": "Over 6 values, with a standard error of about 71.7. In 6, the form is shallow in r²SCAN, and may ionise in a larger cell. In 2, the form is a separate and much higher structure. In 1, the form lies over another that a wider search found at its site.", "r²SCAN": 482.9, "LAK": 512.6, "HSE06": 512.6}], "agreement": {"margin": 101.4, "all methods": {"on_each_member's_sign": {"agree": 5, "disagree": 0, "too_close_to_tell": 1}, "on_each_pair's_order": {"agree": 9, "disagree": 0, "too_close_to_tell": 6}}, "LAK against r²SCAN": {"on_each_member's_sign": {"agree": 5, "disagree": 0, "too_close_to_tell": 1}, "on_each_pair's_order": {"agree": 9, "disagree": 0, "too_close_to_tell": 6}, "mean_difference": 11.4, "mean_absolute_difference_as_percent_of_the_mean_size": 4.1, "mean_absolute_difference_in_changes_between_members_as_percent_of_their_mean_size": 6.9}, "HSE06 against r²SCAN": {"on_each_member's_sign": {"agree": 5, "disagree": 0, "too_close_to_tell": 1}, "on_each_pair's_order": {"agree": 9, "disagree": 0, "too_close_to_tell": 6}, "mean_difference": 18.7, "mean_absolute_difference_as_percent_of_the_mean_size": 6.8, "mean_absolute_difference_in_changes_between_members_as_percent_of_their_mean_size": 7.2}}}, {"quantity": "the mean over a film of ¹H's isotropic coupling at an H that isn't a hydroxyl's at charge 0 (with one electron trapped on metals), in MHz", "methods_and_checks": ["Plane-wave PAW DFT in VASP 6.6.1, with the potentials In_d, Ga_d_GW, Zn, O and H, at 450 eV, in a periodic amorphous cell of about 72 metal atoms, made self-consistent at the one k-point (¼, ¼, ¼). Each run begins with a rough one in PBEsol, which in a charged cell gives a BRMIX warning, as it starts from neutral atoms. Every run is a single point at a structure that r²SCAN relaxed in our DFT code, in a cell that a learned potential had quenched. A defect's structure is a minimum from a search about one site. It needn't be the lowest there, nor its charge the stable one. The cell has one defect for about 100 O, and a uniform background cancels any charge. Its O are matched to the perfect film's by the least movement, which also names any vacant site, and a distance from the defect is from the nearest of that site and its H. r²SCAN and LAK are meta-GGAs, and HSE06 is a screened hybrid. A hyperfine coupling, as ESR or ENDOR sees it, is between the cell's one unpaired electron and a nucleus, with the atoms at rest, scalar relativity and no spin–orbit coupling. It has an isotropic (Fermi contact) part and a dipolar one, and its principal values include both. The core's polarisation is included for O, and left out for the metals. The nuclear g-factors are 5.586 for ¹H, −0.758 for ¹⁷O, 1.231 for ¹¹⁵In, 1.344 for ⁶⁹Ga and 0.350 for ⁶⁷Zn, from PySCF's table. An atom's spin is that within its own sphere, so the atoms' spins add up to less than one, and H's small sphere holds only about 37% of a neutral H atom's. The spread is the share of the atoms over which the spin lies, by the participation ratio of their spins' sizes. The pattern's standard deviation is that in field of all the ESR lines together, resolved splittings included, from the couplings of all the cell's In, Ga and H, taken as those isotopes, over all directions, at a g of 2 and in a much greater field. It isn't one line's width, and where one nucleus gives most of it, ESR may see separate lines. In, Ga and Zn count as bonded to O within 2.65, 2.35 and 2.5 Å, and to H within 2.45, 2.2 and 2.25, and H to O within 1.3. Such a form is almost never the stable one, and many sites have none. Of about 2,100, 99% lay over the mean of the two neighbouring charges in HSE06, and a neutral H atom by 1.7 to 3.2 eV. In eight small radicals in r²SCAN, each element's largest principal values were on average within 3% of those of PySCF with all electrons. In another, whose spin lies in a p orbital of O, r²SCAN's isotropic part there was 50% too large, and HSE06's 4%. At a Zn with spin in its d shell, the core's term that is left out can exceed the isotropic coupling. In six defects' cells in r²SCAN, four k-points moved the largest isotropic coupling by at most 3%, though in three the gap closed, so a larger cell, which wasn't tried, might not hold the electron so. LAK's and HSE06's values are at r²SCAN's structure, and would differ at their own. No second code has repeated a film. Against the largest principal values at ten nuclei, of interstitial Zn in ZnSe, H in CaF₂, muonium in MgO and the radicals ZnH, GaO and InO, HSE06's median miss was 5%, with eight within 30%, which passes our bars of 15% and three quarters. r²SCAN's was 5%, and LAK's 6%. But the only Ga and In among them, in GaO and InO, were 46 and 68% too small in HSE06, 30 and 44% in r²SCAN, and 10 and 12% in LAK. We found no measured coupling of a vacancy, or in a film. Sites with no such form, which can be most of them, give no value. Two sites that lead to one form count once, and a quantity is over those that have it in all its methods. The methods share their atoms, so they can agree on a difference that is only the sample's scatter."], "members": [{"member": "In:Ga:Zn = 0:1:1, cooled at 10 K/ps", "note": "Over 33 values, with a standard error of about 11. In 13, the form lies over another that a wider search found at its site. In 11, the form is shallow in r²SCAN, and may ionise in a larger cell. In 1, the form relaxes to another structure in HSE06.", "r²SCAN": 66.0, "LAK": 61.0, "HSE06": 59.0}, {"member": "In:Ga:Zn = 1:1:1, cooled at 10 K/ps", "note": "Over 34 values, with a standard error of about 13. In 13, the form lies over another that a wider search found at its site. In 4, the form relaxes to another structure in HSE06. In 24, the form is shallow in r²SCAN, and may ionise in a larger cell. In 5, the form is a separate and much higher structure. In 1, the form relaxes to another structure in HSE06, and ionises.", "r²SCAN": 78.0, "LAK": 72.0, "HSE06": 70.0}, {"member": "In:Ga:Zn = 2:1:1, cooled at 10 K/ps", "note": "Over 12 values, with a standard error of about 22. In 4, the form lies over another that a wider search found at its site. In 6, the form is shallow in r²SCAN, and may ionise in a larger cell. In 1, the form is a separate and much higher structure. In 1, the form relaxes to another structure in HSE06, and ionises.", "r²SCAN": 91.0, "LAK": 83.0, "HSE06": 82.0}, {"member": "In:Ga:Zn = 3:1:1, cooled at 10 K/ps", "note": "Over 12 values, with a standard error of about 17. In 10, the form is shallow in r²SCAN, and may ionise in a larger cell. In 3, the form lies over another that a wider search found at its site. In 4, the form is a separate and much higher structure. In 1, the form relaxes to another structure in HSE06.", "r²SCAN": 92.0, "LAK": 85.0, "HSE06": 80.0}, {"member": "In:Ga:Zn = 4:1:1, cooled at 10 K/ps", "note": "Over 10 values, with a standard error of about 10. In 3, the form relaxes to another structure in HSE06. In 6, the form is shallow in r²SCAN, and may ionise in a larger cell. In 3, the form lies over another that a wider search found at its site. In 1, the form relaxes to another structure in HSE06, and ionises. In 2, the form is a separate and much higher structure.", "r²SCAN": 40.0, "LAK": 35.0, "HSE06": 34.0}, {"member": "In:Ga:Zn = 10:1:1, cooled at 30 K/ps", "note": "Over 6 values, with a standard error of about 43. In 6, the form is shallow in r²SCAN, and may ionise in a larger cell. In 2, the form is a separate and much higher structure. In 1, the form lies over another that a wider search found at its site.", "r²SCAN": 76.0, "LAK": 71.0, "HSE06": 68.0}], "agreement": {"margin": 61.0, "all methods": {"on_each_member's_sign": {"agree": 4, "disagree": 0, "too_close_to_tell": 2}, "on_each_pair's_order": {"agree": 0, "disagree": 0, "too_close_to_tell": 15}}, "LAK against r²SCAN": {"on_each_member's_sign": {"agree": 4, "disagree": 0, "too_close_to_tell": 2}, "on_each_pair's_order": {"agree": 0, "disagree": 0, "too_close_to_tell": 15}, "mean_difference": -6.0, "mean_absolute_difference_as_percent_of_the_mean_size": 8.1, "mean_absolute_difference_in_changes_between_members_as_percent_of_their_mean_size": null}, "HSE06 against r²SCAN": {"on_each_member's_sign": {"agree": 4, "disagree": 0, "too_close_to_tell": 2}, "on_each_pair's_order": {"agree": 0, "disagree": 0, "too_close_to_tell": 15}, "mean_difference": -8.33, "mean_absolute_difference_as_percent_of_the_mean_size": 11.3, "mean_absolute_difference_in_changes_between_members_as_percent_of_their_mean_size": null}}}, {"quantity": "the mean over a film of ⁶⁷Zn's isotropic coupling at the metal with the most spin at charge 0 (with one electron trapped on metals), in MHz", "methods_and_checks": ["Plane-wave PAW DFT in VASP 6.6.1, with the potentials In_d, Ga_d_GW, Zn, O and H, at 450 eV, in a periodic amorphous cell of about 72 metal atoms, made self-consistent at the one k-point (¼, ¼, ¼). Each run begins with a rough one in PBEsol, which in a charged cell gives a BRMIX warning, as it starts from neutral atoms. Every run is a single point at a structure that r²SCAN relaxed in our DFT code, in a cell that a learned potential had quenched. A defect's structure is a minimum from a search about one site. It needn't be the lowest there, nor its charge the stable one. The cell has one defect for about 100 O, and a uniform background cancels any charge. Its O are matched to the perfect film's by the least movement, which also names any vacant site, and a distance from the defect is from the nearest of that site and its H. r²SCAN and LAK are meta-GGAs, and HSE06 is a screened hybrid. A hyperfine coupling, as ESR or ENDOR sees it, is between the cell's one unpaired electron and a nucleus, with the atoms at rest, scalar relativity and no spin–orbit coupling. It has an isotropic (Fermi contact) part and a dipolar one, and its principal values include both. The core's polarisation is included for O, and left out for the metals. The nuclear g-factors are 5.586 for ¹H, −0.758 for ¹⁷O, 1.231 for ¹¹⁵In, 1.344 for ⁶⁹Ga and 0.350 for ⁶⁷Zn, from PySCF's table. An atom's spin is that within its own sphere, so the atoms' spins add up to less than one, and H's small sphere holds only about 37% of a neutral H atom's. The spread is the share of the atoms over which the spin lies, by the participation ratio of their spins' sizes. The pattern's standard deviation is that in field of all the ESR lines together, resolved splittings included, from the couplings of all the cell's In, Ga and H, taken as those isotopes, over all directions, at a g of 2 and in a much greater field. It isn't one line's width, and where one nucleus gives most of it, ESR may see separate lines. In, Ga and Zn count as bonded to O within 2.65, 2.35 and 2.5 Å, and to H within 2.45, 2.2 and 2.25, and H to O within 1.3. Such a form is almost never the stable one, and many sites have none. Of about 2,100, 99% lay over the mean of the two neighbouring charges in HSE06, and a neutral H atom by 1.7 to 3.2 eV. In eight small radicals in r²SCAN, each element's largest principal values were on average within 3% of those of PySCF with all electrons. In another, whose spin lies in a p orbital of O, r²SCAN's isotropic part there was 50% too large, and HSE06's 4%. At a Zn with spin in its d shell, the core's term that is left out can exceed the isotropic coupling. In six defects' cells in r²SCAN, four k-points moved the largest isotropic coupling by at most 3%, though in three the gap closed, so a larger cell, which wasn't tried, might not hold the electron so. LAK's and HSE06's values are at r²SCAN's structure, and would differ at their own. No second code has repeated a film. Against the largest principal values at ten nuclei, of interstitial Zn in ZnSe, H in CaF₂, muonium in MgO and the radicals ZnH, GaO and InO, HSE06's median miss was 5%, with eight within 30%, which passes our bars of 15% and three quarters. r²SCAN's was 5%, and LAK's 6%. But the only Ga and In among them, in GaO and InO, were 46 and 68% too small in HSE06, 30 and 44% in r²SCAN, and 10 and 12% in LAK. We found no measured coupling of a vacancy, or in a film. Sites with no such form, which can be most of them, give no value. Two sites that lead to one form count once, and a quantity is over those that have it in all its methods. The methods share their atoms, so they can agree on a difference that is only the sample's scatter."], "members": [{"member": "In:Ga:Zn = 0:1:1, cooled at 10 K/ps", "note": "Over 9 values, with a standard error of about 50. In 4, the form lies over another that a wider search found at its site. In 5, the form is shallow in r²SCAN, and may ionise in a larger cell. In 1, the form relaxes to another structure in HSE06.", "r²SCAN": 487.0, "LAK": 496.0, "HSE06": 501.0}, {"member": "In:Ga:Zn = 1:1:1, cooled at 10 K/ps", "note": "Over 4 values, with a standard error of about 64. In 3, the form lies over another that a wider search found at its site. In 1, the form is a separate and much higher structure. In 1, the form is shallow in r²SCAN, and may ionise in a larger cell."}]}, {"quantity": "the mean over a film of ⁶⁹Ga's isotropic coupling at the metal with the most spin at charge 0 (with one electron trapped on metals), in MHz", "methods_and_checks": ["Plane-wave PAW DFT in VASP 6.6.1, with the potentials In_d, Ga_d_GW, Zn, O and H, at 450 eV, in a periodic amorphous cell of about 72 metal atoms, made self-consistent at the one k-point (¼, ¼, ¼). Each run begins with a rough one in PBEsol, which in a charged cell gives a BRMIX warning, as it starts from neutral atoms. Every run is a single point at a structure that r²SCAN relaxed in our DFT code, in a cell that a learned potential had quenched. A defect's structure is a minimum from a search about one site. It needn't be the lowest there, nor its charge the stable one. The cell has one defect for about 100 O, and a uniform background cancels any charge. Its O are matched to the perfect film's by the least movement, which also names any vacant site, and a distance from the defect is from the nearest of that site and its H. r²SCAN and LAK are meta-GGAs, and HSE06 is a screened hybrid. A hyperfine coupling, as ESR or ENDOR sees it, is between the cell's one unpaired electron and a nucleus, with the atoms at rest, scalar relativity and no spin–orbit coupling. It has an isotropic (Fermi contact) part and a dipolar one, and its principal values include both. The core's polarisation is included for O, and left out for the metals. The nuclear g-factors are 5.586 for ¹H, −0.758 for ¹⁷O, 1.231 for ¹¹⁵In, 1.344 for ⁶⁹Ga and 0.350 for ⁶⁷Zn, from PySCF's table. An atom's spin is that within its own sphere, so the atoms' spins add up to less than one, and H's small sphere holds only about 37% of a neutral H atom's. The spread is the share of the atoms over which the spin lies, by the participation ratio of their spins' sizes. The pattern's standard deviation is that in field of all the ESR lines together, resolved splittings included, from the couplings of all the cell's In, Ga and H, taken as those isotopes, over all directions, at a g of 2 and in a much greater field. It isn't one line's width, and where one nucleus gives most of it, ESR may see separate lines. In, Ga and Zn count as bonded to O within 2.65, 2.35 and 2.5 Å, and to H within 2.45, 2.2 and 2.25, and H to O within 1.3. Such a form is almost never the stable one, and many sites have none. Of about 2,100, 99% lay over the mean of the two neighbouring charges in HSE06, and a neutral H atom by 1.7 to 3.2 eV. In eight small radicals in r²SCAN, each element's largest principal values were on average within 3% of those of PySCF with all electrons. In another, whose spin lies in a p orbital of O, r²SCAN's isotropic part there was 50% too large, and HSE06's 4%. At a Zn with spin in its d shell, the core's term that is left out can exceed the isotropic coupling. In six defects' cells in r²SCAN, four k-points moved the largest isotropic coupling by at most 3%, though in three the gap closed, so a larger cell, which wasn't tried, might not hold the electron so. LAK's and HSE06's values are at r²SCAN's structure, and would differ at their own. No second code has repeated a film. Against the largest principal values at ten nuclei, of interstitial Zn in ZnSe, H in CaF₂, muonium in MgO and the radicals ZnH, GaO and InO, HSE06's median miss was 5%, with eight within 30%, which passes our bars of 15% and three quarters. r²SCAN's was 5%, and LAK's 6%. But the only Ga and In among them, in GaO and InO, were 46 and 68% too small in HSE06, 30 and 44% in r²SCAN, and 10 and 12% in LAK. We found no measured coupling of a vacancy, or in a film. Sites with no such form, which can be most of them, give no value. Two sites that lead to one form count once, and a quantity is over those that have it in all its methods. The methods share their atoms, so they can agree on a difference that is only the sample's scatter."], "members": [{"member": "In:Ga:Zn = 0:1:1, cooled at 10 K/ps", "note": "Over 24 values, with a standard error of about 201. In 6, the form is shallow in r²SCAN, and may ionise in a larger cell. In 9, the form lies over another that a wider search found at its site.", "r²SCAN": 2290.0, "LAK": 2421.0, "HSE06": 2402.0}, {"member": "In:Ga:Zn = 1:1:1, cooled at 10 K/ps", "note": "Over 9 values, with a standard error of about 281. In 2, the form lies over another that a wider search found at its site. In 1, the form relaxes to another structure in HSE06. In 7, the form is shallow in r²SCAN, and may ionise in a larger cell. In 1, the form is a separate and much higher structure.", "r²SCAN": 2448.0, "LAK": 2609.0, "HSE06": 2558.0}, {"member": "In:Ga:Zn = 2:1:1, cooled at 10 K/ps", "note": "Over 5 values, with a standard error of about 341. In 2, the form lies over another that a wider search found at its site. In 1, the form is shallow in r²SCAN, and may ionise in a larger cell. In 1, the form is a separate and much higher structure. In 1, the form relaxes to another structure in HSE06, and ionises."}, {"member": "In:Ga:Zn = 3:1:1, cooled at 10 K/ps", "note": "Over 4 values, with a standard error of about 593. In 4, the form is shallow in r²SCAN, and may ionise in a larger cell. In 2, the form is a separate and much higher structure. In 1, the form lies over another that a wider search found at its site. In 1, the form relaxes to another structure in HSE06.", "r²SCAN": 2679.0, "LAK": 2835.0, "HSE06": 2773.0}, {"member": "In:Ga:Zn = 4:1:1, cooled at 10 K/ps", "note": "Over 5 values, with a standard error of about 230. In 3, the form is shallow in r²SCAN, and may ionise in a larger cell. In 1, the form relaxes to another structure in HSE06, and ionises. In 2, the form is a separate and much higher structure. In 2, the form relaxes to another structure in HSE06. In 1, the form lies over another that a wider search found at its site.", "r²SCAN": 1390.0, "LAK": 1472.0, "HSE06": 1412.0}]}, {"quantity": "the mean over a film of ¹¹⁵In's isotropic coupling at the metal with the most spin at charge 0 (with one electron trapped on metals), in MHz", "methods_and_checks": ["Plane-wave PAW DFT in VASP 6.6.1, with the potentials In_d, Ga_d_GW, Zn, O and H, at 450 eV, in a periodic amorphous cell of about 72 metal atoms, made self-consistent at the one k-point (¼, ¼, ¼). Each run begins with a rough one in PBEsol, which in a charged cell gives a BRMIX warning, as it starts from neutral atoms. Every run is a single point at a structure that r²SCAN relaxed in our DFT code, in a cell that a learned potential had quenched. A defect's structure is a minimum from a search about one site. It needn't be the lowest there, nor its charge the stable one. The cell has one defect for about 100 O, and a uniform background cancels any charge. Its O are matched to the perfect film's by the least movement, which also names any vacant site, and a distance from the defect is from the nearest of that site and its H. r²SCAN and LAK are meta-GGAs, and HSE06 is a screened hybrid. A hyperfine coupling, as ESR or ENDOR sees it, is between the cell's one unpaired electron and a nucleus, with the atoms at rest, scalar relativity and no spin–orbit coupling. It has an isotropic (Fermi contact) part and a dipolar one, and its principal values include both. The core's polarisation is included for O, and left out for the metals. The nuclear g-factors are 5.586 for ¹H, −0.758 for ¹⁷O, 1.231 for ¹¹⁵In, 1.344 for ⁶⁹Ga and 0.350 for ⁶⁷Zn, from PySCF's table. An atom's spin is that within its own sphere, so the atoms' spins add up to less than one, and H's small sphere holds only about 37% of a neutral H atom's. The spread is the share of the atoms over which the spin lies, by the participation ratio of their spins' sizes. The pattern's standard deviation is that in field of all the ESR lines together, resolved splittings included, from the couplings of all the cell's In, Ga and H, taken as those isotopes, over all directions, at a g of 2 and in a much greater field. It isn't one line's width, and where one nucleus gives most of it, ESR may see separate lines. In, Ga and Zn count as bonded to O within 2.65, 2.35 and 2.5 Å, and to H within 2.45, 2.2 and 2.25, and H to O within 1.3. Such a form is almost never the stable one, and many sites have none. Of about 2,100, 99% lay over the mean of the two neighbouring charges in HSE06, and a neutral H atom by 1.7 to 3.2 eV. In eight small radicals in r²SCAN, each element's largest principal values were on average within 3% of those of PySCF with all electrons. In another, whose spin lies in a p orbital of O, r²SCAN's isotropic part there was 50% too large, and HSE06's 4%. At a Zn with spin in its d shell, the core's term that is left out can exceed the isotropic coupling. In six defects' cells in r²SCAN, four k-points moved the largest isotropic coupling by at most 3%, though in three the gap closed, so a larger cell, which wasn't tried, might not hold the electron so. LAK's and HSE06's values are at r²SCAN's structure, and would differ at their own. No second code has repeated a film. Against the largest principal values at ten nuclei, of interstitial Zn in ZnSe, H in CaF₂, muonium in MgO and the radicals ZnH, GaO and InO, HSE06's median miss was 5%, with eight within 30%, which passes our bars of 15% and three quarters. r²SCAN's was 5%, and LAK's 6%. But the only Ga and In among them, in GaO and InO, were 46 and 68% too small in HSE06, 30 and 44% in r²SCAN, and 10 and 12% in LAK. We found no measured coupling of a vacancy, or in a film. Sites with no such form, which can be most of them, give no value. Two sites that lead to one form count once, and a quantity is over those that have it in all its methods. The methods share their atoms, so they can agree on a difference that is only the sample's scatter."], "members": [{"member": "In:Ga:Zn = 1:1:1, cooled at 10 K/ps", "note": "Over 21 values, with a standard error of about 419. In 16, the form is shallow in r²SCAN, and may ionise in a larger cell. In 8, the form lies over another that a wider search found at its site. In 3, the form is a separate and much higher structure. In 3, the form relaxes to another structure in HSE06. In 1, the form relaxes to another structure in HSE06, and ionises.", "r²SCAN": 4369.0, "LAK": 4527.0, "HSE06": 4753.0}, {"member": "In:Ga:Zn = 2:1:1, cooled at 10 K/ps", "note": "Over 7 values, with a standard error of about 831. In 2, the form lies over another that a wider search found at its site. In 5, the form is shallow in r²SCAN, and may ionise in a larger cell.", "r²SCAN": 3488.0, "LAK": 3606.0, "HSE06": 3699.0}, {"member": "In:Ga:Zn = 3:1:1, cooled at 10 K/ps", "note": "Over 8 values, with a standard error of about 399. In 6, the form is shallow in r²SCAN, and may ionise in a larger cell. In 2, the form lies over another that a wider search found at its site. In 2, the form is a separate and much higher structure.", "r²SCAN": 3577.0, "LAK": 3772.0, "HSE06": 3865.0}, {"member": "In:Ga:Zn = 4:1:1, cooled at 10 K/ps", "note": "Over 5 values, with a standard error of about 591. In 1, the form relaxes to another structure in HSE06. In 3, the form is shallow in r²SCAN, and may ionise in a larger cell. In 2, the form lies over another that a wider search found at its site.", "r²SCAN": 2816.0, "LAK": 2934.0, "HSE06": 3039.0}, {"member": "In:Ga:Zn = 10:1:1, cooled at 30 K/ps", "note": "Over 6 values, with a standard error of about 811. In 6, the form is shallow in r²SCAN, and may ionise in a larger cell. In 2, the form is a separate and much higher structure. In 1, the form lies over another that a wider search found at its site.", "r²SCAN": 4519.0, "LAK": 4816.0, "HSE06": 4797.0}], "agreement": {"margin": 1175.0, "all methods": {"on_each_member's_sign": {"agree": 5, "disagree": 0}, "on_each_pair's_order": {"agree": 2, "disagree": 0, "too_close_to_tell": 8}}, "LAK against r²SCAN": {"on_each_member's_sign": {"agree": 5, "disagree": 0}, "on_each_pair's_order": {"agree": 2, "disagree": 0, "too_close_to_tell": 8}, "mean_difference": 177.0, "mean_absolute_difference_as_percent_of_the_mean_size": 4.7, "mean_absolute_difference_in_changes_between_members_as_percent_of_their_mean_size": null}, "HSE06 against r²SCAN": {"on_each_member's_sign": {"agree": 5, "disagree": 0}, "on_each_pair's_order": {"agree": 2, "disagree": 0, "too_close_to_tell": 8}, "mean_difference": 277.0, "mean_absolute_difference_as_percent_of_the_mean_size": 7.4, "mean_absolute_difference_in_changes_between_members_as_percent_of_their_mean_size": null}}}]}